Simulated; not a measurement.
{"guest": "In", "face": "TiN(100)", "about": "In in place of N, from the face inwards. That bears on whether it gathers at the face of a growing film of TiN, or is buried in it.", "method": "Plane-wave PAW DFT in VASP 6.6.1, with its usual datasets at 450 eV. rev-vdW-DF2 made the structures, from the proposals of the learned potential PET-MAD. RPBE, BEEF-vdW and r²SCAN+rVV10 are single points on those, with all lengths scaled to each one's own lattice. The face is an ideal one, in a small cell with no other defect, and energies are electronic unless they say otherwise. The slab is Ti48N48, 10.6 Å thick with its lowest 32 atoms held, in a cell of 0.72 nm² by 24.1 Å. Its k-mesh is 3×3 for structures and 4×4 shifted for energies, which are extrapolated from a Gaussian smearing of 0.2 eV, and have a dipole correction. The slab's runs have no spin, and each state was tested for a magnet from one start in rev-vdW-DF2. Against rev-vdW-DF2's, lengths are +1.1% in RPBE, +0.6% in BEEF-vdW, +0.0% in r²SCAN+rVV10. The guest is counted from InH3 less 3/2 H2, in the gas, and the atom that it replaces from NH3 less 3/2 H2, in the gas, which needn't be in equilibrium with this compound.", "search": "One N atom was replaced in each of 3 of its planes. At each site, PET-MAD relaxed 32 starts up to 1.5 Å off the site, and DFT the lowest one or two that stayed within 2.4 Å of it and left the other atoms on theirs. Any structure in which whole planes of the film had slid was set aside, even if lower, since these values are for the unfaulted film. The guest may be lower between the atoms, on top of the face, or where a neighbour has filled the site, none of which is sought here, and nor is any barrier.", "known_errors": ["Our check against measurements, mostly quoted ones, had only lone atoms in pure metals, with no halogen and only two on a lattice site. It added the interstitials' zero-point energies. For the deepest H's energy against the enthalpy of solution in the bulk, in 14 cases (H), rev-vdW-DF2 was off by a mean 0.11 eV (24% of their mean size), and by 21% in the changes between them, which met our mark. The first figure is 42% in RPBE, 52% in BEEF-vdW and 23% in r²SCAN+rVV10. For the face's state against the deepest, beside the enthalpy of segregation, in 15 cases (C, S, Si and H), rev-vdW-DF2 was off by a mean 0.29 eV (23% of their mean size), and by 56% in the changes between them, which missed our mark. The first figure is 25% in RPBE, 25% in BEEF-vdW and 30% in r²SCAN+rVV10. Those on a lattice site were off by 0.70 eV (50%) and 0.75 eV (79%), against measurements that we had marked beforehand as weak.", "In random samples, the differences between a case's states and tops moved by a mean 0.01 eV (1% of their mean size) and at most 0.10 eV, in 174 cases, with two more k-points each way in rev-vdW-DF2. Lone atoms' formation energies then moved by a mean 0.01 eV (1% of their mean size) and at most 0.14 eV, in 171 cases. The Bader charges' grid wasn't tested.", "Our DFT code, a second code with its own datasets, differed on the energies between states and tops by a mean 0.02 eV (1% of their mean size) and at most 0.14 eV, in 122 cases, and in r²SCAN+rVV10 by a mean 0.02 eV (1% of their mean size) and at most 0.15 eV, in 122 cases. It didn't repeat the formation energies.", "On lattice sites, a larger slab moved those differences in rev-vdW-DF2 by a mean 0.11 eV (13% of their mean size) and at most 0.53 eV, in 18 cases, and the formation energies by a mean 0.09 eV (5% of their mean size) and at most 0.59 eV, in 20 cases.", "Between the atoms, a larger slab moved those differences in rev-vdW-DF2 by a mean 0.08 eV (4% of their mean size) and at most 0.37 eV, in 9 cases, and the formation energies by a mean 0.05 eV (4% of their mean size) and at most 0.20 eV, in 9 cases.", "With three times the starts, on the same potential, 1 of 119 states and 1 of 15 tops were new or over 0.05 eV lower."], "sites": [{"site_under_the_outermost_atoms_Å": 0.0, "the_guest_lies": "beside or over the vacancy, rather than in it", "formation_energy_eV": {"rev-vdW-DF2": 0.37, "RPBE": 0.19, "BEEF-vdW": 0.22, "r²SCAN+rVV10": 0.57, "range": "0.38 eV, 113% of their mean size", "signs": "agree"}, "energy_over_that_at_4.3_Å_eV": {"rev-vdW-DF2": -8.19, "RPBE": -8.09, "BEEF-vdW": -8.31, "r²SCAN+rVV10": -8.57, "range": "0.48 eV, 6% of their mean size", "signs": "agree"}, "in_rev-vdW-DF2": {"move_off_the_site_Å": 1.82, "height_over_the_clean_face's_outermost_atoms_Å": 1.82, "nearest_neighbours_Å": {"Ti": [2.97, 2.97, 2.97, 2.97], "N": [3.51, 3.51, 3.51, 3.51]}, "bader_charge_e": -0.47, "largest_move_of_a_film_atom_Å": 0.14, "it_and_its_neighbours_Å": "In 0.00 0.00 1.82; Ti 0.00 2.25 -0.12; Ti 2.25 0.00 -0.12; Ti -2.25 0.00 -0.12; Ti 0.00 -2.25 -0.12; N 2.12 2.12 -0.01; N -2.12 2.12 -0.01; N 2.12 -2.12 -0.01; N -2.12 -2.12 -0.01"}}, {"site_under_the_outermost_atoms_Å": 2.1, "outcome": "No minimum was found with the guest on that site. DFT's starts ended 2 with one of the film's atoms moved by over 1.5 Å."}, {"site_under_the_outermost_atoms_Å": 4.3, "the_guest_lies": "in the site", "formation_energy_eV": {"rev-vdW-DF2": 8.56, "RPBE": 8.28, "BEEF-vdW": 8.53, "r²SCAN+rVV10": 9.15, "range": "0.87 eV, 10% of their mean size", "signs": "agree"}, "in_rev-vdW-DF2": {"move_off_the_site_Å": 0.11, "height_over_the_clean_face's_outermost_atoms_Å": -4.19, "nearest_neighbours_Å": {"Ti": [2.36, 2.36, 2.36, 2.36, 2.4, 2.43]}, "bader_charge_e": -0.53, "largest_move_of_a_film_atom_Å": 0.43, "it_and_its_neighbours_Å": "In 0.00 0.00 -4.19; Ti 0.00 2.36 -4.14; Ti -2.36 0.00 -4.14; Ti 2.36 0.00 -4.14; Ti 0.00 -2.36 -4.14; Ti 0.00 0.00 -6.59; Ti 0.00 0.00 -1.77"}}], "doubts": ["Some of these results are doubtful; see the notes after them."], "notes_on_the_results": {"doubts": ["The state at 0.0 Å may be a magnet, as its test with spin gave no usable energy.", "The state at 4.3 Å may be a magnet, as its test with spin gave no usable energy."]}, "run_times": ["rev-vdW-DF2 single points on a crystal at several volumes in VASP (2 atoms): 486 s on 16 vCPUs (AMD EPYC).", "RPBE single points on a crystal at several volumes in VASP (2 atoms): 38 s on 16 vCPUs (AMD EPYC).", "BEEF-vdW single points on a crystal at several volumes in VASP (2 atoms): 399 s on 16 vCPUs (AMD EPYC).", "r²SCAN+rVV10 single points on a crystal at several volumes in VASP (2 atoms): 128 s on 16 vCPUs (AMD EPYC).", "a search with the learned potential PET-MAD, 4 runs (96 atoms): 50 to 137 s each on 16 vCPUs (AMD EPYC, Intel Xeon).", "rev-vdW-DF2 relaxation of a slab in VASP, with the learned potential PET-MAD choosing the steps, 6 runs (96 atoms): 2,217 to 19,688 s each on 16 vCPUs (AMD EPYC, Intel Xeon).", "rev-vdW-DF2 single point on a slab in VASP, with Bader's charges by critic2, 3 runs (96 atoms): 1,274 to 5,595 s each on 16 vCPUs (AMD EPYC, Intel Xeon).", "RPBE, BEEF-vdW and r²SCAN+rVV10 single points on a slab in VASP, 3 runs (96 atoms): 6,830 to 13,406 s each on 16 vCPUs (AMD EPYC, Intel Xeon).", "rev-vdW-DF2 test for spin in VASP, 3 runs (96 atoms): 16,120 to 20,599 s each on 16 vCPUs (AMD EPYC).", "rev-vdW-DF2 relaxation of a molecule, and its single points in four functionals, in VASP, 3 runs (2 to 4 atoms): 132 to 344 s each on 16 vCPUs (AMD EPYC, Intel Xeon)."]}